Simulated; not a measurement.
{"fragment": "Al(CH3CH(CH2)CH3)2", "formula": "AlC8H18", "abbreviations": {"CH3CH(CH2)CH3": "isobutyl, C4H9"}, "face": "CoAl(110)", "about": "Part of a network of reactions for the thermal atomic layer deposition of CoAl on itself. The slab was cut from the crystal at rev-vdW-DF2's lattice (a = 2.839 Å), and is 6.2 Å thick, with its lowest 50% of atoms held and Al and Co outermost. It's the face that NiAl and RhAl have lowest in rev-vdW-DF2, and its surface energy is 5% above that of CoAl's own lowest, (210), at the middle of the film's range of chemical potentials. In rev-vdW-DF2's tests of this slab with Cl, CO and an adatom, a finer k-mesh than the energies' moved an energy of adsorption by up to 0.02 eV (0.8%), a wider cell (where the site was the same) by 0.006 eV (0.3%), and more held layers by 0.04 eV (1.9%), where the percentages are of those energies' mean size. The clean slab has no moment in rev-vdW-DF2, but r²SCAN+rVV10 has a magnetic state that is 41 meV an atom lower, which isn't used.", "method": "Plane-wave PAW DFT. rev-vdW-DF2 made the structures and vibrations, from starts that learned potentials proposed, and r²SCAN+rVV10, optB88-vdW and RPBE are single points on those structures. optB88-vdW is close kin to rev-vdW-DF2, so their agreement shows little, and RPBE has no dispersion, so it binds large fragments too weakly. A star marks what is adsorbed. Each fragment is alone in its cell on a clean face, where a film that grows is crowded and rough. Energies are electronic, with no zero-point energy unless they say so. The slab is Al32Co32, with its lowest 32 atoms held, in a cell of 0.91 nm² by 25 Å, with a dipole correction. Its k-mesh is 2×2 shifted for structures and 3×3 shifted for energies, which are extrapolated from a Gaussian smearing of 0.2 eV. Each energy had a search for lower electronic states. rev-vdW-DF2's also tested for a magnet, and the other methods have spin only where it found one. Free molecules and solids were relaxed in rev-vdW-DF2 too, in cells and meshes of their own, and each method has one cutoff for them and the slab. Atoms count as bonded within 1.22 times the sum of their covalent radii plus 0.1 Å, and hollows of different stacking aren't told apart. Wavenumbers are with the slab held still, so by the reduced mass the stretch of a bond to one of its atoms is too low, by up to about half where that atom is much the lighter.", "search": "The learned potential PET-MAD relaxed 112 starts, which were made by docking it at random sites. It then tried 96 changes to the lowest. Another learned potential relaxed 144 more starts. DFT relaxed 5 of the proposed structures.", "known_errors": ["Against 9 binding energies of H, O and small molecules on Ru, Rh and Ir, derived from measurements, the mean absolute error was 0.33 eV (29% of the mean size) in rev-vdW-DF2, 0.49 (43%) in r²SCAN+rVV10, 0.33 (29%) in optB88-vdW and 0.29 (25%) in RPBE. In rev-vdW-DF2, all of them were too strong. RPBE's error is mostly that of NH₃ and two alkanes, which it binds too weakly or not at all. In rev-vdW-DF2, 7 differences between them of over 0.2 eV (0.61 on average) were 25% off, and 100% had the right sign. So rev-vdW-DF2 missed our pass mark (0.2 eV and 25%, with differences under 50% off and 85% right in sign). Trends between faces are barely tested. No measured case had a halogen, a precursor or a large ligand, or was on Mo or a compound.", "In all 26 whole reactions that were checked against tabulated enthalpies (of metal halides, carbonyls and RuO₄), all four methods put the way from the gaseous precursor to the film too far uphill, by a mean 1.6 to 1.9 eV a molecule (47% to 57% of the mean size). Their spread doesn't show this error, and how it's shared among the steps is unknown.", "A random 75 early fragments were searched again, about three times as hard and from another seed. In rev-vdW-DF2 that found a state over 0.1 eV lower (3% of a mean formation energy) in 6 of them, by at most 0.8 eV. The larger ones among them had had about 50 to 65 starts on PET-MAD, where later ones have 112."], "first_starts_that_became_something_else_on_PET-MAD": {"Al(CH3CH(CH2)CH3)* + CH3CH(CH2)CH3*": 1}, "formation_energy_eV": {"reaction": "Al(solid) + 8 CH4(g) → Al(CH3CH(CH2)CH3)2* + 7 H2(g)", "rev-vdW-DF2": 3.16, "r²SCAN+rVV10": 3.59, "optB88-vdW": 2.92, "RPBE": 5.93, "range": "3.01 eV, 77% of their mean size (0.67 eV without RPBE)", "signs": "agree"}, "in_rev-vdW-DF2": {"bonded": "Al to 1 Co", "bonds_to_the_slab_Å": {"Al1–Co(s)": [2.34]}, "own_bonds_Å": {"Al1–C2": 2.0, "C2–C5": 1.52, "C5–H6": 1.15, "C5–C7": 1.53, "C5–C11": 1.53, "Al1–C15": 2.0, "C15–C18": 1.52, "C18–H19": 1.15, "C18–C20": 1.53, "C18–C24": 1.53}, "bader_charge_e": 0.48, "bader_charges_e": {"Al1": 1.99, "C2": -0.65, "C5": 0.06, "C7": 0.01, "C11": 0.02, "C15": -0.65, "C18": 0.06, "C20": 0.02, "C24": 0.01}, "work_function_eV": {"clean": 5.0, "with_it": 4.38}, "d_band_centre_of_the_bonded_atoms_when_clean_eV": -0.72, "largest_move_of_a_slab_atom_Å": 0.06, "wavenumbers_cm-1": "47 55 56 61 81 84 107 124 128 153 186 202 221 240 241 268 269 336 341 370 383 428 433 567 605 633 662 800 801 880 880 930 930 935 936 970 985 1022 1031 1113 1113 1146 1147 1156 1158 1230 1231 1246 1247 1339 1341 1358 1359 1383 1384 1416 1420 1423 1427 1437 1439 1442 1444 2338 2351 2878 2879 2907 2908 2913 2915 2925 2929 2967 2968 2977 2979 2984 2985 2987 2992", "poses_and_their_eV_above_it_on_the_structures_mesh": [["Al to 1 Co", 0.0], ["Al to 2 Al and 1 Co", 0.1], ["Al to 1 Co", 0.12], ["Al to 1 Al and 1 Co", 0.14], ["Al to 2 Al and 2 Co", 0.14]], "structure_Å": "Al1 0.00 0.00 2.18; C2 0.16 1.68 3.26; H3 0.13 1.42 4.33; H4 -0.74 2.30 3.06; C5 1.42 2.50 2.97; H6 1.55 2.55 1.83; C7 1.31 3.95 3.44; H8 0.42 4.44 3.02; H9 1.24 3.99 4.54; H10 2.19 4.54 3.13; C11 2.67 1.82 3.52; H12 2.78 0.79 3.13; H13 2.63 1.76 4.62; H14 3.59 2.37 3.24; C15 -0.16 -1.68 3.26; H16 0.74 -2.30 3.07; H17 -0.13 -1.42 4.33; C18 -1.41 -2.50 2.97; H19 -1.55 -2.55 1.83; C20 -2.67 -1.82 3.52; H21 -2.63 -1.77 4.62; H22 -3.58 -2.38 3.24; H23 -2.78 -0.79 3.13; C24 -1.30 -3.95 3.44; H25 -2.18 -4.54 3.13; H26 -1.23 -3.99 4.54; H27 -0.41 -4.44 3.02; Co(s) 0.00 0.00 -0.16"}, "run_times": ["a search for a fragment's poses with the learned potential PET-MAD (91 atoms): 883 s on 16 vCPUs (AMD EPYC).", "relaxations with a learned potential, and not DFT (91 atoms): 37 s on one shared H100.", "rev-vdW-DF2 relaxation of a slab, 6 runs (64 to 91 atoms): 17 to 290 s each on 16 vCPUs (AMD EPYC).", "rev-vdW-DF2 single point on a slab, with a search for lower electronic states, 3 runs (64 to 91 atoms): 11 to 373 s each on 16 vCPUs (AMD EPYC).", "r²SCAN+rVV10 single point on a slab, with a search for lower electronic states, 2 runs (64 to 91 atoms): 66 to 148 s each on 16 vCPUs (AMD EPYC).", "optB88-vdW single point on a slab, with a search for lower electronic states, 2 runs (64 to 91 atoms): 23 to 60 s each on 16 vCPUs (AMD EPYC).", "RPBE single point on a slab, with a search for lower electronic states, 2 runs (64 to 91 atoms): 18 to 33 s each on 16 vCPUs (AMD EPYC).", "rev-vdW-DF2 force constants of an adsorbate by finite differences in the DFT code, 5 runs (91 atoms): 363 to 537 s each on 16 vCPUs (AMD EPYC, Intel Xeon)."]}